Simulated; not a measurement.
{"formula": "AgScS2", "space_group": "P-3m1", "property": "refractive index and optical absorption", "method": {"name": "r²SCAN by independent particles, moved to HSE06's gap, without excitons, local fields, phonons or spin–orbit coupling", "program": "dft", "known_error": "In our tests on 54 crystals with direct gaps over 1.2 eV, it missed the refractive index measured below the gap by 3% on average, while Abbe numbers were about a quarter too high, and absorption near the edge was often only half the measured."}, "notes": ["The onsets share the error of HSE06's gap. In our tests on 80 compounds of Cu or Ag, HSE06 missed the measured gap by 0.35 eV on average, and was usually too narrow.", "The remaining notes are on the crystal's structure and ground state.", "r²SCAN puts Cu's and Ag's filled d levels too high, so such a compound's gap is typically 0.6 to 1.1 eV too narrow, and can close."], "structure": {"cell": {"a": 3.718, "c": 6.434}, "sites": [["Ag", "1a", 0, 0, 0], ["Sc", "1b", 0, 0, 0.5], ["S", "2d", "1/3", "2/3", 0.2739]], "relaxed_in": "r²SCAN", "starting_structure": "a calculated one from the Open Quantum Materials Database"}, "values": {"refractive_index_at_long_wavelengths": 2.81, "electronic_permittivity": 7.91, "refractive_index_at_589_nm": 3.21, "refractive_index_at_589_nm_by_polarisation": {"across c": 3.15, "along c": 3.32}, "birefringence_at_long_wavelengths": 0.064, "birefringence_at_589_nm": 0.172, "abbe_number": null, "onset_of_direct_absorption_at_1_per_μm_eV": 2.34, "onset_above_band_gap_eV": 0.41, "onset_of_direct_absorption_at_10_per_μm_eV": 2.5, "direct_absorption_at_589_nm_per_μm": 0, "efficiency_of_an_ideal_solar_cell_0.5_μm_thick_by_direct_absorption_percent": 12.2}, "ground_state": {"method": "r²SCAN", "program": "dft", "energy_above_hull_meV_per_atom": 0, "magnetic_order": "none"}, "notes_on_the_results": {"notes": ["Every transition is moved up by 0.78 eV, which makes the least direct gap 2.34 eV, as in HSE06. The band gap in HSE06 is 1.93 eV, and without phonons nothing is absorbed between the two.", "The transition across r²SCAN's least direct gap, at L, is allowed: its Kane energy 2|p|²/m is 1.70 eV, as a mean over polarisations (0.92 across c and 3.3 along c).", "Up to 9 eV, the mean ε₂, smoothed, has peaks of 8.8 at 3.3 eV, 8.0 at 4.6 eV, 9.3 at 5.8 eV and 6.7 at 7.3 eV.", "The mean index rises by 0.4352 from 656 to 486 nm, for an Abbe number of 5.1, which doesn't count, since the crystal absorbs at or near those wavelengths.", "Sunlight (AM1.5G) offers 16.2 mA/cm² above the band gap of 1.93 eV, of which a film 500 nm thick on a mirror, with no reflection at its front, absorbs 8.2 by direct transitions. With only the radiative loss of a perfect absorber with that gap, a film's efficiency would be 12.2%. With so indirect a gap a real film also absorbs with a phonon's help, as silicon does, and could be far more efficient."]}, "run_times": {"this_property": ["HSE06 single point with band energies (4 atoms, 243 k-points, bands at 4 k-points): 12 s on 16 vCPUs (AMD EPYC).", "r²SCAN single point with independent-particle optics, 2 runs (4 atoms, 243 k-points): 4 s (1 k-point for the optics, 13 empty bands) and 35 s (21 empty bands) on 4 vCPUs (AMD EPYC).", "Together these used 5.8 vCPU-minutes."]}}